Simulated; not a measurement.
{"formula": "Na2ZnTi3O8", "space_group": "R3m", "property": "electric field gradients and quadrupole couplings", "method": {"name": "r²SCAN", "program": "dft", "known_error": "In our tests on 74 crystals, 83 quadrupole couplings of various elements lay typically 10% from the measured ones, and within 25% four times in five, though small ones can be far off."}, "notes": ["The gradients are for atoms at rest. Vzz is the tensor's principal value of largest size. A coupling is the size of eQVzz/h, for the isotope's tabulated quadrupole moment Q (Stone, IAEA, INDC(NDS)-0833, 2021). A site's number counts its element's sites in the structure's order.", "The remaining notes are on the crystal's structure and ground state.", "The gap in r²SCAN is typically 20 to 30% too narrow, by our tests."], "caution": "Some of these results are doubtful; see the notes after them.", "structure": {"cell": {"a": 5.987, "c": 16.641}, "sites": [["Na", "3a", 0, 0, 0], ["Na", "3a", 0, 0, 0.3649], ["Zn", "3a", 0, 0, 0.5708], ["Ti", "9b", 0.1685, 0.8315, 0.8308], ["O", "3a", 0, 0, 0.2295], ["O", "3a", 0, 0, 0.7729], ["O", "9b", 0.1522, 0.8478, 0.107], ["O", "9b", 0.1808, 0.8192, 0.5651]], "relaxed_in": "r²SCAN", "starting_structure": "a calculated one from the Alexandria database"}, "values": {"sites": {"Na1": {"Vzz_1e21_V_per_m2": -1.41, "asymmetry": 0.0, "Vzz_axis": "along c", "isotope": "23Na", "quadrupole_coupling_size_MHz": 3.54, "highest_NQR_line_MHz": 1.77}, "Na2": {"Vzz_1e21_V_per_m2": -1.42, "asymmetry": 0.0, "Vzz_axis": "along c (towards a neighbouring O)", "isotope": "23Na", "quadrupole_coupling_size_MHz": 3.56, "highest_NQR_line_MHz": 1.78}, "Zn": {"Vzz_1e21_V_per_m2": 18.0, "asymmetry": 0.0, "isotope": "67Zn", "quadrupole_coupling_size_MHz": 53.2, "highest_NQR_line_MHz": 15.9}, "Ti": {"Vzz_1e21_V_per_m2": 4.69, "asymmetry": 0.27, "isotope": "49Ti", "quadrupole_coupling_size_MHz": 28.0, "highest_NQR_line_MHz": 5.96}, "O1": {"Vzz_1e21_V_per_m2": -1.8, "asymmetry": 0.0, "isotope": "17O", "quadrupole_coupling_size_MHz": 1.11, "highest_NQR_line_MHz": 0.334}, "O2": {"Vzz_1e21_V_per_m2": -0.48, "asymmetry": 0.0, "isotope": "17O", "quadrupole_coupling_size_MHz": 0.297, "highest_NQR_line_MHz": 0.089}, "O3": {"Vzz_1e21_V_per_m2": -1.99, "asymmetry": 0.4, "isotope": "17O", "quadrupole_coupling_size_MHz": 1.23, "highest_NQR_line_MHz": 0.359}, "O4": {"Vzz_1e21_V_per_m2": 3.43, "asymmetry": 0.82, "isotope": "17O", "quadrupole_coupling_size_MHz": 2.13, "highest_NQR_line_MHz": 0.579}}}, "ground_state": {"method": "r²SCAN", "program": "dft", "energy_above_hull_meV_per_atom": 56, "magnetic_order": "none"}, "notes_on_the_results": {"notes": ["Where the asymmetry is near 1, Vzz's sign and axis say little."]}, "run_times": {"this_property": ["r²SCAN single point with electric field gradients (14 atoms, 245 k-points): 20 s on 4 vCPUs (Intel Xeon)."]}}